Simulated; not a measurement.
{"formula": "NdMoReO8", "space_group": "P2_1/c", "property": "elastic stiffness", "method": {"name": "r²SCAN, from the stresses under strains of about 1% with the atoms relaxed, at 0 K", "program": "our DFT code", "known_error": "In our tests of r²SCAN on semiconductors and insulators without moments, the bulk modulus was typically 6% from the measured one (167 crystals), and the shear modulus 4%, mostly too high (57)."}, "notes": ["The constants are the independent ones, in Voigt's notation, with x along a and y in the plane of a and b.", "The first three moduli are a polycrystal's, as Hill's means of Reuss's and Voigt's bounds, and they give the sound speeds and the Debye temperature. The hydrostatic bulk modulus is a single crystal's, in the limit of zero pressure. The minimum conductivity is Cahill's estimate of what vibrations alone would carry in the same solid fully disordered, at high temperature, and isn't the crystal's.", "An elastically stable crystal can still have unstable vibrations.", "With 4f held in the core, any softening from those electrons' order or their response to a strain is left out. In our tests on 19 such crystals of trivalent lanthanides, eight of them elements, the bulk modulus was typically 4% from the measured one.", "The values leave out spin–orbit coupling.", "The remaining notes are on the crystal's structure and ground state.", "Nd is calculated as trivalent, with its 4f electrons held in the core, so their moment and levels are left out. Its PAW file is pslibrary's, regenerated with an added f projector that was set by agreement with VASP.", "The gap in r²SCAN is usually too narrow, but the 4f levels that are left out, above all Pr's and Tb's, can really lie inside a wide gap, and make the real one narrower still.", "The ground state's values with spin–orbit coupling are our DFT code's without it, plus the changes that VASP finds in r²SCAN, since our DFT code can't add it with our PAW files that hold 4f electrons in the core."], "values": {"bulk_modulus_GPa": 26.1, "shear_modulus_GPa": 17.6, "young_modulus_GPa": 43.2, "poisson_ratio": 0.22, "elastically_stable": true, "elastic_constants_GPa": {"C11": 44.4, "C12": 17.4, "C13": 20.7, "C22": 36.8, "C23": 6.1, "C33": 77.0, "C44": 17.5, "C55": 17.5, "C66": 20.9, "C15": -1.6, "C25": -3.1, "C35": 0.3, "C46": -4.9}, "density_g_per_cm3": 4.91, "hydrostatic_bulk_modulus_GPa": 24.9, "bulk_modulus_bounds_GPa": [24.9, 27.4], "shear_modulus_bounds_GPa": [16.5, 18.8], "universal_anisotropy_index": 0.81, "bulk_over_shear_modulus": 1.48, "young_moduli_along_x_y_z_GPa": [32.0, 29.6, 67.2], "linear_compressibilities_along_x_y_z_per_TPa": [10.4, 21.2, 8.49], "longitudinal_sound_speed_km_per_s": 3.18, "transverse_sound_speed_km_per_s": 1.89, "mean_sound_speed_km_per_s": 2.1, "debye_temperature_K": 243, "minimum_lattice_thermal_conductivity_W_per_m_K": 0.59}, "structure": {"cell": {"a": 6.214, "b": 9.854, "c": 13.16, "beta": 111.43}, "sites": [["Nd", "4e", 0.1809, 0.2383, 0.3754], ["Mo", "4e", 0.1547, 0.6647, 0.921], ["Re", "4e", 0.3726, 0.0093, 0.1533], ["O", "4e", 0.052, 0.1751, 0.5167], ["O", "4e", 0.077, 0.7219, 0.3093], ["O", "4e", 0.1656, 0.0004, 0.3725], ["O", "4e", 0.1577, 0.6033, 0.6513], ["O", "4e", 0.3034, 0.0755, 0.0238], ["O", "4e", 0.3638, 0.0745, 0.8078], ["O", "4e", 0.3933, 0.1376, 0.245], ["O", "4e", 0.4268, 0.7115, 0.0168]], "relaxed_in": "r²SCAN", "starting_structure": "a measured one from the Crystallography Open Database"}, "ground_state": {"method": "r²SCAN", "program": "our DFT code", "energy_above_hull_meV_per_atom": 0, "magnetic_order_without_4f_moments": "none"}, "run_times": {"this_property": ["Our DFT code, r²SCAN relaxation in a fixed cell for the elastic constants, 9 runs (44 atoms, 30 k-points): from 53 s to 2.4 min (both of those: 6 steps) on 16 vCPUs, summing to 14 min."]}}